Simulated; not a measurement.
{"formula": "BaNb2O4", "space_group": "Pbcm", "property": "point defect", "of": {"defect": "F on O's site", "site": ["O", "4d", 0.4882, 0.8451, 0.25]}, "method": {"name": "HSE06 supercell at one k-point, with the atoms held where r²SCAN left them after a search in PBEsol, and corrected for its size", "program": "VASP 6.6.1, with our DFT code for the band gap and the permittivities, and pydefect 0.10.1 for the correction"}, "caution": "Some of these results are doubtful; see the notes after them.", "structure": {"cell": {"a": 5.12, "b": 13.248, "c": 5.907}, "sites": [["Ba", "4d", 0.2085, 0.0038, 0.25], ["Nb", "4c", 0.3481, 0.25, 0], ["Nb", "4d", 0.1533, 0.748, 0.25], ["O", "4d", 0.4815, 0.6519, 0.25], ["O", "4d", 0.4882, 0.8451, 0.25], ["O", "8e", 0.0127, 0.1513, 0.5045]], "relaxed_in": "r²SCAN", "starting_structure": "a guess, made by putting other elements into another crystal's structure, and relaxing or resizing it with learned potentials"}, "values": {"host_band_gap_eV": 1.46, "stable_charges": [1, -1], "transition_levels": [{"charges": "+1/-1", "above_valence_band_eV": 0.24, "below_conduction_band_eV": 1.22}]}, "ground_state": {"method": "r²SCAN", "program": "our DFT code", "energy_above_hull_meV_per_atom": 44, "magnetic_order": "none"}, "notes_on_the_results": {"notes": ["Charges from +1 to −1 were calculated, in a supercell of 112 atoms whose images lie 11.8 Å apart. There, at one mean-value k-point, away from Γ, VASP relaxed 14 defect structures with PBEsol, and then, with r²SCAN, the best at each charge that the defect held. A relaxation stops, often at its first step in the second functional, once it is predicted to gain under 4 meV more in the first or 8 meV in the second, and that gain is counted. One that runs out of steps may have up to 50 meV left. The size correction (after Kumagai and Oba) uses a static permittivity of 10.6 to 15.6 by axis. Of three sites it is on the one that is lowest at a charge of +1, by 0.03 and 0.19 eV in PBEsol. Its other charges were started only there, and on another site its levels may differ.", "VASP then ran HSE06 on two of the defect's structures and on the perfect cell, with the atoms held. Those are the states that were stable in r²SCAN or might become so, and the hybrid hasn't tested any other charge. The valence-band top is the perfect cell's highest level, moved by r²SCAN's step from its k-point to the true top, and the gap of 1.5 eV is HSE06's by our DFT code.", "As the Fermi level rises through the gap, the defect's charge goes from +1 to −1. (+1/−1) lies 0.24 eV above the valence-band top and 1.22 eV below the conduction-band bottom. It takes more than one electron at once (negative U), and there the charge 0 lies 0.20 eV higher by a hydrogen-like estimate.", "Counting from the valence-band top, the study from r²SCAN's energies, in the same gap, has (+1/−1) at 0.16 eV.", "At a charge of +1, it has 3 Nb at 2.23 to 2.29 Å, 1 Ba at 2.59 Å and 1 O at 2.68 Å, where O had 3 Nb at 2.11 to 2.14 Å, 1 Ba at 2.54 Å and 1 O at 2.56 Å. At a charge of −1, it has 4 Ba at 2.47 to 2.86 Å and 3 O at 2.55 to 2.74 Å, where O had 3 Nb at 2.11 to 2.14 Å, 1 Ba at 2.54 Å and 2 O at 2.56 to 2.94 Å (of which 3 Nb are now 3.49 to 4.33 Å away and 1 O is now 4.68 Å away), and lies 2.2 Å off the site.", "At a charge of −1 it has moved so far that it is really an interstitial beside a vacancy. Only the nearest neighbours are listed, so longer bonds may be left out.", "The remaining notes are on the crystal's structure and ground state.", "At its size, the gap in r²SCAN is typically 20 to 40% too narrow, by our tests, and can be under half the real one."], "on_the_method": {"known_error": "Twenty donors' levels were 0.13 eV from measured ones on average, but the eight deeper than 0.1 eV were 0.3 off and the worst 1.2."}}, "run_times": {"this_property": ["Our DFT code, r²SCAN single point (28 atoms, 24 k-points): 14 s on 4 vCPUs (Intel Xeon).", "Our DFT code, HSE06 single point with band energies (28 atoms, 36 k-points, bands at 1 k-point): 2.5 min on 32 vCPUs (Intel Xeon).", "Our DFT code, HSE06 single point (28 atoms, 36 k-points): 2.1 min on 32 vCPUs (Intel Xeon).", "Our DFT code, r²SCAN single point with band energies (28 atoms, 64 k-points, bands at 4 k-points): 37 s on 4 vCPUs (Intel Xeon).", "Our DFT code, r²SCAN DFPT Γ-point phonons, permittivity and Born charges with their ground state (28 atoms, 60 k-points, further k-points of its own for the field's response): 2.8 min on 16 vCPUs (AMD EPYC).", "pydefect, finite-size charge corrections, 16 runs: 2 to 3 s each on 4 vCPUs, summing to 44 s.", "Its runs, timed or not, include those on the perfect crystal, and the semilocal search for the defect's structures."]}}